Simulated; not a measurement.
{"formula": "RbPbVO4", "space_group": "P2_1/m", "property": "band gap", "method": {"name": "HSE06, without phonons or spin–orbit coupling, but for the values that name the coupling", "program": "dft"}, "notes": ["HSE06's band edges were sought on its k-mesh, at points where the ground state's bands lie at or near their edges, and where its own levels pointed to a narrower gap. So a place that symmetry doesn't fix is usually taken from those bands, and is only rough.", "The change that spin–orbit coupling makes to the gap is from HSE06 made self-consistent with it.", "Coordinates of k are in the reciprocal axes of the conventional cell."], "structure": {"cell": {"a": 6.451, "b": 5.999, "c": 7.484, "beta": 108.81}, "sites": [["Rb", "2e", 0.2128, 0.25, 0.455], ["Pb", "2e", 0.2828, 0.25, 0.9757], ["V", "2e", 0.7595, 0.25, 0.8192], ["O", "2e", 0.8963, 0.25, 0.6628], ["O", "2e", 0.9503, 0.25, 0.041], ["O", "4f", 0.4058, 0.516, 0.2075]], "relaxed_in": "r²SCAN", "starting_structure": "a calculated one from the Alexandria database"}, "values": {"band_gap_eV": 4.8, "gap_type": "indirect", "valence_top_at": "zone-boundary point k = (0.5, 0.5, 0)", "conduction_bottom_at": "near k = (0.52, 0.22, −0.27)", "least_direct_gap_eV": 4.9, "least_direct_gap_at": "near k = (0.52, 0.22, −0.27)", "band_gap_with_spin_orbit_eV": 4.54, "least_direct_gap_with_spin_orbit_eV": 4.65}, "ground_state": {"method": "r²SCAN", "program": "dft", "energy_above_hull_meV_per_atom": 11, "band_gap_eV": 3.83, "band_gap_with_spin_orbit_eV": 3.62, "magnetic_order": "none"}, "notes_on_the_results": {"on_the_method": {"known_error": "In our tests on 35 oxides of early transition metals to which it gave over 4 eV, HSE06's gap was always wider than the measured one, mostly an edge of absorption, by 1.0 eV on average."}}, "run_times": {"this_property": ["HSE06 single point with band energies, 2 runs (14 atoms): 7 s (18 k-points, bands at 3 k-points) and 9 s (24 k-points, bands at 6 k-points) on 16 vCPUs (AMD EPYC).", "HSE06+SOC single point with band energies (14 atoms, 18 k-points, bands at 3 k-points): 2.6 min on 16 vCPUs (Intel Xeon).", "Together these used 46 vCPU-minutes."]}}